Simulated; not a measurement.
{"formula": "NiRu2PtAl4", "space_group": "R-3m", "property": "relaxed structure and formation energy", "method": {"name": "r²SCAN", "program": "dft", "known_error": "On alloys and other crystals with few anions or none in our tests, it missed measured formation enthalpies by 0.05 eV per atom and volumes by 1.5% on average. Its competing phases and elements may have used any of our builds. Put on one zero, their energies agreed within 0.13 meV per atom in nine of ten, but about one magnetic run in fifty ended in another state."}, "notes": ["A learned potential took the relaxation's first steps, and DFT finished it. No distortion of lower symmetry was looked for, except any that an order of spins or orbitals brings, so the crystal may be unstable against one.", "The values with spin–orbit coupling rest on a further run, with no atom moved. All the others leave it out.", "The hull is built from a list of measured and predicted phases of these elements, in the same method. Most of those were relaxed by a learned potential and then loosely by DFT, which in a few left the potential's cell as it was.", "In our tests the cohesive energies of 22 transition metals missed by 0.4 eV per atom on average, and a compound carries its elements' errors in proportion.", "The states at the Fermi level are averaged over about 0.1 eV.", "A label such as Al1 counts that element's sites, in the structure's order.", "Our list of phases has no other structure of this formula, so none was compared."], "values": {"formation_energy_eV_per_atom": -0.849, "energy_above_hull_meV_per_atom": 46, "cohesive_energy_eV_per_atom": 5.51, "band_gap_eV": 0.0, "states_at_fermi_level_per_eV_per_atom": 0.37, "unenhanced_sommerfeld_coefficient_mJ_per_K2_per_mol_of_atoms": 0.88, "density_g_per_cm3": 8.98, "volume_Å3_per_atom": 13.04, "magnetic_order": "none", "formation_energy_with_spin_orbit_eV_per_atom": -0.842, "band_gap_with_spin_orbit_eV": 0.0, "states_at_fermi_level_with_spin_orbit_per_eV_per_atom": 0.38, "dimensions_of_bonding": 3, "is_polar": false, "nearest_neighbours_Å": {"Ni–Al": 2.51, "Ru–Al": 2.51, "Pt–Al": 2.59}, "neighbours": {"Ni": "8 Al (2 at 2.51 and 6 at 2.55 Å) and 6 Ru at 2.96 Å", "Ru": "8 Al at 2.51 to 2.65 Å, 3 Ni at 2.96 Å and 3 Pt at 2.97 Å", "Pt": "8 Al (6 at 2.59 and 2 at 2.62 Å) and 6 Ru at 2.97 Å", "Al1": "1 Ni at 2.51 Å, 4 Ru (3 at 2.55 and 1 at 2.65 Å), 3 Pt at 2.59 Å and 6 Al (3 at 2.96 and 3 at 3.04 Å)", "Al2": "4 Ru (1 at 2.51 and 3 at 2.58 Å), 3 Ni at 2.55 Å, 1 Pt at 2.62 Å and 6 Al (3 at 2.91 and 3 at 2.96 Å)"}, "lowest_mixture_of_other_formulas": [{"formula": "NiRuAl2", "space_group": "P4/mmm", "share_of_atoms": 0.5, "formation_energy_eV_per_atom": -0.778, "structure_is_from": "OQMD"}, {"formula": "RuPtAl2", "space_group": "P4/mmm", "share_of_atoms": 0.5, "formation_energy_eV_per_atom": -1.01, "structure_is_from": "OQMD"}], "energy_above_that_mixture_meV_per_atom": 46}, "structure": {"cell": {"a": 4.192, "c": 20.569}, "sites": [["Ni", "3a", 0, 0, 0], ["Ru", "6c", 0, 0, 0.2506], ["Pt", "3b", 0, 0, 0.5], ["Al", "6c", 0, 0, 0.1218], ["Al", "6c", 0, 0, 0.3725]], "relaxed_in": "r²SCAN", "before_relaxation": {"source": "a calculated one from the Alexandria database", "space_group": "R-3m", "cell": {"a": 4.23, "c": 20.73}, "sites": [["Ni", "3a", 0, 0, 0], ["Ru", "6c", 0, 0, 0.2504], ["Pt", "3b", 0, 0, 0.5], ["Al", "6c", 0, 0, 0.1217], ["Al", "6c", 0, 0, 0.3724]]}}, "notes_on_the_results": {"notes": ["The formation energy is relative to ferromagnetic fcc Ni, hcp Ru, fcc Pt and fcc Al.", "No lower state came from starting with parallel or opposed spins."]}, "run_times": {"relaxation_and_ground_state": ["The learned potential PET-OMat, first guess at the structure, which DFT may not use (8 atoms): 11 s on 4 vCPUs (Intel Xeon).", "r²SCAN single point, 8 runs: from 7 s (8 atoms, 338 k-points, light settings) to 16 s (8 atoms, 338 k-points, spin-polarised, light settings) on 4 vCPUs (AMD EPYC), summing to 88 s.", "r²SCAN single point, 2 runs (16 atoms, 196 k-points, spin-polarised, light settings): 11 to 12 s each on 16 vCPUs (AMD EPYC).", "r²SCAN relaxation (8 atoms, 392 k-points, 5 steps): 16 s on 4 vCPUs (AMD EPYC).", "r²SCAN single point with band energies (8 atoms, 500 k-points, bands at 213 k-points): 15 s on 4 vCPUs (AMD EPYC).", "r²SCAN single point with density of states (8 atoms, 196 k-points, 1,568-point k-mesh for the density of states): 13 s on 4 vCPUs (AMD EPYC).", "r²SCAN+SOC single point with density of states (8 atoms, 196 k-points, 1,568-point k-mesh for the density of states): 15 s on 16 vCPUs (AMD EPYC).", "Together these used 20 vCPU-minutes."]}}